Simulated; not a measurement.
{"formula": "Ni2Pt3Zn", "space_group": "P4/mmm", "property": "magnetic moments under pressure", "method": {"name": "r²SCAN, from cells of slightly less and more volume with the shape and atoms relaxed, at 0 K", "program": "dft", "known_error": "In our tests of r²SCAN on three strongly magnetic metals, the net moment's fall with pressure was within 12% of the measured one in two of them, but three times too small in YFe₂, and in 29 crystals whose d ln m/d ln V was 1 or more, another meta-GGA found no magnetic order in half, and typically differed by a factor of two in the rest."}, "notes": ["The values leave out spin–orbit coupling.", "The remaining notes are on the crystal's structure and ground state.", "r²SCAN can give a metal moments that are too large, or that the real one lacks, and can choose the wrong order."], "caution": "The crystal's structure or ground state is in some doubt; see the notes after the results.", "structure": {"cell": {"a": 2.758, "c": 10.63}, "sites": [["Ni", "2g", 0, 0, 0.1636], ["Pt", "1c", 0.5, 0.5, 0], ["Pt", "2h", 0.5, 0.5, 0.328], ["Zn", "1b", 0, 0, 0.5]], "relaxed_in": "r²SCAN", "starting_structure": "a calculated one from the Alexandria database"}, "values": {"log_moment_slope_with_log_volume": 1.0, "hydrostatic_bulk_modulus_GPa": 217}, "ground_state": {"method": "r²SCAN", "program": "dft", "energy_above_hull_meV_per_atom": 19, "magnetic_order": "ferromagnetic", "kind_of_order_is_decided_in_this_method": false}, "notes_on_the_results": {"notes": ["With 2% less and more volume (steps of 0.02 in ln V), and the shape and atoms relaxed, in the same magnetic order, the pressure changes by +4.56 and −4.12 GPa, which is a bulk modulus of 217 GPa. Each 1% of volume changes a by 0.30% and c by 0.40%.", "The integral of the spin density's size, which is 0.50 μB per atom, changes by −2.05% when squeezed and by +1.95% when stretched, so d ln m/d ln V is 1.00. The net moment changes by −0.046 and +0.044 μB per formula unit.", "The remaining notes are on the crystal's structure and ground state.", "The magnetic order is undecided, since the lowest states are too close to rank with confidence."]}, "run_times": {"this_property": ["r²SCAN relaxation in a fixed cell, 7 runs (6 atoms, 1,176 k-points, spin-polarised): from 7 s (1 step) to 20 s (3 steps) on 16 vCPUs (AMD EPYC), summing to 1.7 min."]}}